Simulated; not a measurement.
{"series": "Guests at the coincidence interface of Rh(111) with β-Si3N4(0001)", "what_changes": "the guest", "about": "These values are gathered from the members' own records, and the series may have further members that aren't given here. A pair of members is compared in the methods that have both. The methods disagree on it if two put it in opposite orders, each by more than any stated margin, and it's otherwise too close to tell if one is within that margin. Signs are counted likewise. A percentage is null where the mean size is within the margin. Agreement between methods doesn't show that they're right.", "quantities": [{"quantity": "segregation energy, in eV: the guest's lowest form at the interface less its lowest in the bulk, so negative where it's bound", "methods_and_checks": [{"for": ["H", "B", "C", "N", "O", "F", "Mg", "Al", "Si", "P", "S", "Cl", "Ti", "Ni", "Cu", "Zn", "Ge", "Zr", "Nb", "Mo", "Ru", "Pd", "Ag", "In", "Sn", "Ta", "W"], "about": "r²SCAN relaxations, from a learned potential's search, with the other methods as single points on those structures, scaled to their own lattices. They're at 0 K, with one guest in a small periodic cell. In our tests on 6 cases at interfaces, twice the area moved the lowest segregation energy by 0.04 eV on average (8% of the mean size, and at most 0.11 eV), and the change in the work of separation by 0.07 eV on average (8% of the mean size, and at most 0.18 eV). Harder searches on other potentials found a form over 0.05 eV lower, in the bulk or at the interface, in none of 20 random cases, and on the faces in 4 of 20. None of those tests had a compound wire or SiO2. Too few measurements could be compared to pass or fail our segregation energies at interfaces. Against the only one, a loosely measured enthalpy at Al's interface with Al₂O₃, r²SCAN bound the guest too weakly, by 57% of the measured size."}, {"for": ["Cr", "Mn", "Co"], "about": "r²SCAN relaxations, from a learned potential's search, with the other methods as single points on those structures, scaled to their own lattices. They're at 0 K, with one guest in a small periodic cell. In our tests on 6 cases at interfaces, twice the area moved the lowest segregation energy by 0.04 eV on average (8% of the mean size, and at most 0.11 eV), and the change in the work of separation by 0.07 eV on average (8% of the mean size, and at most 0.18 eV). Harder searches on other potentials found a form over 0.05 eV lower, in the bulk or at the interface, in none of 20 random cases, and on the faces in 4 of 20. None of those tests had a compound wire or SiO2. Too few measurements could be compared to pass or fail our segregation energies at interfaces. Against the only one, a loosely measured enthalpy at Al's interface with Al₂O₃, r²SCAN bound the guest too weakly, by 57% of the measured size."}], "members": [{"member": "H", "r²SCAN": -0.74, "PBEsol": -0.61, "RPBE": -0.76}, {"member": "B", "r²SCAN": -0.88, "PBEsol": -0.86, "RPBE": -0.79}, {"member": "C", "r²SCAN": -0.89, "PBEsol": -0.85, "RPBE": -0.86}, {"member": "N", "r²SCAN": -1.44, "PBEsol": -1.04, "RPBE": -1.28}, {"member": "O", "r²SCAN": -2.76, "PBEsol": -2.51, "RPBE": -2.62}, {"member": "F", "r²SCAN": -3.27, "PBEsol": -3.15, "RPBE": -3.1}, {"member": "Mg", "note": "In PBEsol and RPBE, at the interface, there's no value. Another form or spin state lies over 0.05 eV below r²SCAN's lowest there, in those methods."}, {"member": "Al", "r²SCAN": -0.4, "PBEsol": -0.34, "RPBE": -0.34}, {"member": "Si", "PBEsol": -0.86, "RPBE": -0.83}, {"member": "P", "r²SCAN": -1.88, "PBEsol": -1.8, "RPBE": -1.75}, {"member": "S", "r²SCAN": -2.07, "PBEsol": -2.1, "RPBE": -1.86}, {"member": "Cl", "r²SCAN": -2.34, "PBEsol": -2.23, "RPBE": -2.1}, {"member": "Ti", "r²SCAN": -0.51, "PBEsol": -0.5, "RPBE": -0.52}, {"member": "Cr", "r²SCAN": -0.39, "RPBE": -0.26}, {"member": "Mn", "r²SCAN": -0.41}, {"member": "Co", "note": "In PBEsol, at the interface, there's no value. Another form or spin state lies over 0.05 eV below r²SCAN's lowest there, in that method.", "RPBE": -0.22}, {"member": "Ni", "PBEsol": -0.38, "RPBE": -0.3}, {"member": "Cu", "r²SCAN": -0.51, "PBEsol": -0.54, "RPBE": -0.5}, {"member": "Zn", "note": "In PBEsol, at the interface, there's no value. Another form or spin state lies over 0.05 eV below r²SCAN's lowest there, in that method.", "r²SCAN": -0.54, "RPBE": -0.53}, {"member": "Ge", "r²SCAN": -0.89, "RPBE": -0.84}, {"member": "Zr", "r²SCAN": -1.19, "PBEsol": -1.3, "RPBE": -0.97}, {"member": "Nb", "r²SCAN": -0.54, "PBEsol": -0.52, "RPBE": -0.52}, {"member": "Mo", "r²SCAN": -0.23, "PBEsol": -0.23, "RPBE": -0.23}, {"member": "Ru", "r²SCAN": -0.06, "PBEsol": -0.08, "RPBE": -0.06}, {"member": "Pd", "r²SCAN": -0.51, "PBEsol": -0.51, "RPBE": -0.47}, {"member": "Ag", "r²SCAN": -1.0, "PBEsol": -0.98}, {"member": "In", "r²SCAN": -0.76, "PBEsol": -0.81, "RPBE": -0.71}, {"member": "Sn", "PBEsol": -0.67}, {"member": "Ta", "r²SCAN": -0.55, "PBEsol": -0.54, "RPBE": -0.54}, {"member": "W", "note": "In PBEsol, at the interface, there's no value. Another form or spin state lies over 0.05 eV below r²SCAN's lowest there, in that method.", "r²SCAN": -0.24, "RPBE": -0.23}]}, {"quantity": "change in the ideal work of separation, in eV for each guest, when the interface is parted into two free faces, with the guest on the face of the wire", "methods_and_checks": [{"for": ["H", "B", "C", "N", "O", "F", "Mg", "Al", "Si", "P", "S", "Cl", "Ti", "Ni", "Cu", "Zn", "Ge", "Zr", "Nb", "Mo", "Ru", "Pd", "Ag", "In", "Sn", "Ta", "W"], "about": "r²SCAN relaxations, from a learned potential's search, with the other methods as single points on those structures, scaled to their own lattices. They're at 0 K, with one guest in a small periodic cell. In our tests on 6 cases at interfaces, twice the area moved the lowest segregation energy by 0.04 eV on average (8% of the mean size, and at most 0.11 eV), and the change in the work of separation by 0.07 eV on average (8% of the mean size, and at most 0.18 eV). Harder searches on other potentials found a form over 0.05 eV lower, in the bulk or at the interface, in none of 20 random cases, and on the faces in 4 of 20. None of those tests had a compound wire or SiO2. This sort missed its lab check, of the sign of a guest's effect on adhesion. With the guest in the lowest form that counted on either face, r²SCAN (in some cases r²SCAN+rVV10) had the right sign in 12 of 13 cases where it lowers a measured adhesion, and in 6 of 11 where it raises one (3 of 11 before we found values on oxides' faces unsound, and stopped counting them). With the guest kept on the wire's face those were 9 of 13 and 9 of 11. Most of the measurements are loose, and a bare face can be far more reactive than a real one."}, {"for": ["Cr", "Mn", "Co"], "about": "r²SCAN relaxations, from a learned potential's search, with the other methods as single points on those structures, scaled to their own lattices. They're at 0 K, with one guest in a small periodic cell. In our tests on 6 cases at interfaces, twice the area moved the lowest segregation energy by 0.04 eV on average (8% of the mean size, and at most 0.11 eV), and the change in the work of separation by 0.07 eV on average (8% of the mean size, and at most 0.18 eV). Harder searches on other potentials found a form over 0.05 eV lower, in the bulk or at the interface, in none of 20 random cases, and on the faces in 4 of 20. None of those tests had a compound wire or SiO2. This sort missed its lab check, of the sign of a guest's effect on adhesion. With the guest in the lowest form that counted on either face, r²SCAN (in some cases r²SCAN+rVV10) had the right sign in 12 of 13 cases where it lowers a measured adhesion, and in 6 of 11 where it raises one (3 of 11 before we found values on oxides' faces unsound, and stopped counting them). With the guest kept on the wire's face those were 9 of 13 and 9 of 11. Most of the measurements are loose, and a bare face can be far more reactive than a real one."}], "members": [{"member": "H", "note": "In r²SCAN, on the faces, the cell without the guest is magnetic, which may be an artefact. So its faces are metastable, and the value of a guest that disturbs them is unsure by up to about 0.7 eV. The bare Si3N4 is rough and soft. ", "r²SCAN": -0.12, "PBEsol": -0.19, "RPBE": 0.01}, {"member": "B", "note": "Relaxed again without the guest, the host of the form on the Si3N4 ends in another form, 0.67 eV below the clean parted cell in r²SCAN. The guest's energies there count from that host. If it takes that form only once the guest has gone, they're too high by as much. In r²SCAN, on the faces, the cell without the guest is magnetic, which may be an artefact. So its faces are metastable, and the value of a guest that disturbs them is unsure by up to about 0.7 eV. The bare Si3N4 is rough and soft. ", "r²SCAN": 0.53, "PBEsol": 0.54, "RPBE": 0.54}, {"member": "C", "note": "In r²SCAN, on the faces, the cell without the guest is magnetic, which may be an artefact. So its faces are metastable, and the value of a guest that disturbs them is unsure by up to about 0.7 eV. The bare Si3N4 is rough and soft. ", "r²SCAN": 0.09, "PBEsol": 0.17, "RPBE": 0.19}, {"member": "N", "note": "In r²SCAN, on the faces, the cell without the guest is magnetic, which may be an artefact. So its faces are metastable, and the value of a guest that disturbs them is unsure by up to about 0.7 eV. The bare Si3N4 is rough and soft. ", "r²SCAN": -0.8, "PBEsol": -1.17, "RPBE": -0.89}, {"member": "O", "note": "In r²SCAN, on the faces, the cell without the guest is magnetic, which may be an artefact. So its faces are metastable, and the value of a guest that disturbs them is unsure by up to about 0.7 eV. The bare Si3N4 is rough and soft. ", "r²SCAN": -0.45, "PBEsol": -1.02, "RPBE": -0.6}, {"member": "F", "note": "In r²SCAN, on the faces, the cell without the guest is magnetic, which may be an artefact. In r²SCAN, on the faces, the final single point has forces of up to 0.29 eV/Å, so the form may lie somewhat lower. So its faces are metastable, and the value of a guest that disturbs them is unsure by up to about 0.7 eV. The bare Si3N4 is rough and soft. ", "r²SCAN": -0.47, "PBEsol": -0.81, "RPBE": -0.51}, {"member": "Mg", "note": "In PBEsol and RPBE, at the interface, there's no value. Another form or spin state lies over 0.05 eV below r²SCAN's lowest there, in those methods. In r²SCAN, on the faces, the cell without the guest is magnetic, which may be an artefact. So its faces are metastable, and the value of a guest that disturbs them is unsure by up to about 0.7 eV. The bare Si3N4 is rough and soft. ", "r²SCAN": 0.19}, {"member": "Al", "note": "Relaxed again without the guest, the host of the form on the Si3N4 ends in another form, 0.67 eV below the clean parted cell in r²SCAN. The guest's energies there count from that host. If it takes that form only once the guest has gone, they're too high by as much. In r²SCAN, on the faces, the cell without the guest is magnetic, which may be an artefact. So its faces are metastable, and the value of a guest that disturbs them is unsure by up to about 0.7 eV. The bare Si3N4 is rough and soft. ", "r²SCAN": 0.09, "PBEsol": 0.09, "RPBE": 0.07}, {"member": "Si", "note": "In r²SCAN, on the faces, the cell without the guest is magnetic, which may be an artefact. So its faces are metastable, and the value of a guest that disturbs them is unsure by up to about 0.7 eV. The bare Si3N4 is rough and soft. ", "r²SCAN": 0.27, "PBEsol": 0.24, "RPBE": 0.3}, {"member": "P", "note": "In r²SCAN, on the faces, the cell without the guest is magnetic, which may be an artefact. In r²SCAN, on the faces, the final single point has forces of up to 0.36 eV/Å, so the form may lie somewhat lower. So its faces are metastable, and the value of a guest that disturbs them is unsure by up to about 0.7 eV. The bare Si3N4 is rough and soft. ", "r²SCAN": 0.0, "PBEsol": 0.11, "RPBE": -0.03}, {"member": "S", "note": "In r²SCAN, on the faces, the cell without the guest is magnetic, which may be an artefact. So its faces are metastable, and the value of a guest that disturbs them is unsure by up to about 0.7 eV. The bare Si3N4 is rough and soft. ", "r²SCAN": -1.44, "PBEsol": -1.34, "RPBE": -1.45}, {"member": "Cl", "note": "In r²SCAN, on the faces, the cell without the guest is magnetic, which may be an artefact. In r²SCAN, on the faces, the final single point has forces of up to 0.29 eV/Å, so the form may lie somewhat lower. So its faces are metastable, and the value of a guest that disturbs them is unsure by up to about 0.7 eV. The bare Si3N4 is rough and soft. ", "r²SCAN": -2.67, "PBEsol": -2.68, "RPBE": -2.64}, {"member": "Ti", "note": "In r²SCAN, on the faces, the cell without the guest is magnetic, which may be an artefact. So its faces are metastable, and the value of a guest that disturbs them is unsure by up to about 0.7 eV. The bare Si3N4 is rough and soft. ", "r²SCAN": 0.06, "PBEsol": 0.09, "RPBE": 0.12}, {"member": "Cr", "r²SCAN": 0.09, "RPBE": -0.02}, {"member": "Mn", "r²SCAN": 0.14}, {"member": "Co", "note": "In PBEsol, at the interface, there's no value. Another form or spin state lies over 0.05 eV below r²SCAN's lowest there, in that method. In r²SCAN, on the faces, the cell without the guest is magnetic, which may be an artefact. So its faces are metastable, and the value of a guest that disturbs them is unsure by up to about 0.7 eV. The bare Si3N4 is rough and soft. ", "r²SCAN": 0.04, "RPBE": 0.01}, {"member": "Ni", "note": "In r²SCAN, on the faces, the cell without the guest is magnetic, which may be an artefact. So its faces are metastable, and the value of a guest that disturbs them is unsure by up to about 0.7 eV. The bare Si3N4 is rough and soft. ", "r²SCAN": 0.08, "PBEsol": 0.3, "RPBE": 0.2}, {"member": "Cu", "note": "In r²SCAN, on the faces, the cell without the guest is magnetic, which may be an artefact. So its faces are metastable, and the value of a guest that disturbs them is unsure by up to about 0.7 eV. The bare Si3N4 is rough and soft. ", "r²SCAN": 0.18, "PBEsol": 0.18, "RPBE": 0.17}, {"member": "Zn", "note": "In PBEsol, at the interface, there's no value. Another form or spin state lies over 0.05 eV below r²SCAN's lowest there, in that method. In r²SCAN, on the faces, the cell without the guest is magnetic, which may be an artefact. So its faces are metastable, and the value of a guest that disturbs them is unsure by up to about 0.7 eV. The bare Si3N4 is rough and soft. ", "r²SCAN": 0.03, "RPBE": 0.02}, {"member": "Ge", "note": "In r²SCAN, on the faces, the cell without the guest is magnetic, which may be an artefact. So its faces are metastable, and the value of a guest that disturbs them is unsure by up to about 0.7 eV. The bare Si3N4 is rough and soft. ", "r²SCAN": -0.07, "PBEsol": -0.1, "RPBE": -0.04}, {"member": "Zr", "note": "In r²SCAN, on the faces, the cell without the guest is magnetic, which may be an artefact. So its faces are metastable, and the value of a guest that disturbs them is unsure by up to about 0.7 eV. The bare Si3N4 is rough and soft. ", "r²SCAN": 0.7, "PBEsol": 0.86, "RPBE": 0.54}, {"member": "Nb", "note": "In r²SCAN, on the faces, the cell without the guest is magnetic, which may be an artefact. So its faces are metastable, and the value of a guest that disturbs them is unsure by up to about 0.7 eV. The bare Si3N4 is rough and soft. ", "r²SCAN": 0.08, "PBEsol": 0.1, "RPBE": 0.11}, {"member": "Mo", "note": "In r²SCAN, on the faces, the cell without the guest is magnetic, which may be an artefact. So its faces are metastable, and the value of a guest that disturbs them is unsure by up to about 0.7 eV. The bare Si3N4 is rough and soft. ", "r²SCAN": -0.16, "PBEsol": -0.12, "RPBE": -0.12}, {"member": "Ru", "note": "In r²SCAN, on the faces, the cell without the guest is magnetic, which may be an artefact. So its faces are metastable, and the value of a guest that disturbs them is unsure by up to about 0.7 eV. The bare Si3N4 is rough and soft. ", "r²SCAN": -0.1, "PBEsol": -0.06, "RPBE": -0.08}, {"member": "Pd", "note": "In r²SCAN, on the faces, the cell without the guest is magnetic, which may be an artefact. So its faces are metastable, and the value of a guest that disturbs them is unsure by up to about 0.7 eV. The bare Si3N4 is rough and soft. ", "r²SCAN": 0.06, "PBEsol": 0.08, "RPBE": 0.03}, {"member": "Ag", "note": "In r²SCAN, on the faces, the cell without the guest is magnetic, which may be an artefact. So its faces are metastable, and the value of a guest that disturbs them is unsure by up to about 0.7 eV. The bare Si3N4 is rough and soft. ", "r²SCAN": -0.04, "PBEsol": -0.04, "RPBE": -0.09}, {"member": "In", "note": "In r²SCAN, on the faces, the cell without the guest is magnetic, which may be an artefact. In r²SCAN, on the faces, the final single point has forces of up to 0.27 eV/Å, so the form may lie somewhat lower. So its faces are metastable, and the value of a guest that disturbs them is unsure by up to about 0.7 eV. The bare Si3N4 is rough and soft. ", "r²SCAN": -0.6, "PBEsol": -0.66, "RPBE": -0.57}, {"member": "Sn", "note": "In r²SCAN, on the faces, the cell without the guest is magnetic, which may be an artefact. So its faces are metastable, and the value of a guest that disturbs them is unsure by up to about 0.7 eV. The bare Si3N4 is rough and soft. ", "PBEsol": -0.88, "RPBE": -0.75}, {"member": "Ta", "note": "In r²SCAN, on the faces, the cell without the guest is magnetic, which may be an artefact. So its faces are metastable, and the value of a guest that disturbs them is unsure by up to about 0.7 eV. The bare Si3N4 is rough and soft. ", "r²SCAN": 0.08, "PBEsol": 0.12, "RPBE": 0.13}, {"member": "W", "note": "In PBEsol, at the interface, there's no value. Another form or spin state lies over 0.05 eV below r²SCAN's lowest there, in that method. In r²SCAN, on the faces, the cell without the guest is magnetic, which may be an artefact. So its faces are metastable, and the value of a guest that disturbs them is unsure by up to about 0.7 eV. The bare Si3N4 is rough and soft. ", "r²SCAN": -0.18, "RPBE": -0.14}]}, {"quantity": "change in the ideal work of separation, in eV for each guest, when the interface is parted into two free faces, with the guest on the face of the other material", "methods_and_checks": [{"for": ["H", "B", "C", "N", "O", "F", "Mg", "Al", "Si", "P", "S", "Cl", "Ti", "Ni", "Cu", "Zn", "Ge", "Zr", "Nb", "Mo", "Ru", "Pd", "Ag", "In", "Sn", "Ta", "W"], "about": "r²SCAN relaxations, from a learned potential's search, with the other methods as single points on those structures, scaled to their own lattices. They're at 0 K, with one guest in a small periodic cell. In our tests on 6 cases at interfaces, twice the area moved the lowest segregation energy by 0.04 eV on average (8% of the mean size, and at most 0.11 eV), and the change in the work of separation by 0.07 eV on average (8% of the mean size, and at most 0.18 eV). Harder searches on other potentials found a form over 0.05 eV lower, in the bulk or at the interface, in none of 20 random cases, and on the faces in 4 of 20. None of those tests had a compound wire or SiO2. This sort missed its lab check, of the sign of a guest's effect on adhesion. With the guest in the lowest form that counted on either face, r²SCAN (in some cases r²SCAN+rVV10) had the right sign in 12 of 13 cases where it lowers a measured adhesion, and in 6 of 11 where it raises one (3 of 11 before we found values on oxides' faces unsound, and stopped counting them). With the guest kept on the wire's face those were 9 of 13 and 9 of 11. Most of the measurements are loose, and a bare face can be far more reactive than a real one."}, {"for": ["Cr", "Mn", "Co"], "about": "r²SCAN relaxations, from a learned potential's search, with the other methods as single points on those structures, scaled to their own lattices. They're at 0 K, with one guest in a small periodic cell. In our tests on 6 cases at interfaces, twice the area moved the lowest segregation energy by 0.04 eV on average (8% of the mean size, and at most 0.11 eV), and the change in the work of separation by 0.07 eV on average (8% of the mean size, and at most 0.18 eV). Harder searches on other potentials found a form over 0.05 eV lower, in the bulk or at the interface, in none of 20 random cases, and on the faces in 4 of 20. None of those tests had a compound wire or SiO2. This sort missed its lab check, of the sign of a guest's effect on adhesion. With the guest in the lowest form that counted on either face, r²SCAN (in some cases r²SCAN+rVV10) had the right sign in 12 of 13 cases where it lowers a measured adhesion, and in 6 of 11 where it raises one (3 of 11 before we found values on oxides' faces unsound, and stopped counting them). With the guest kept on the wire's face those were 9 of 13 and 9 of 11. Most of the measurements are loose, and a bare face can be far more reactive than a real one."}], "members": [{"member": "H", "note": "In r²SCAN, on the faces, the cell without the guest is magnetic, which may be an artefact. So its faces are metastable, and the value of a guest that disturbs them is unsure by up to about 0.7 eV. The bare Si3N4 is rough and soft. ", "r²SCAN": -0.6, "PBEsol": -0.46, "RPBE": -0.47}, {"member": "B", "note": "Relaxed again without the guest, the host of the form on the Si3N4 ends in another form, 0.67 eV below the clean parted cell in r²SCAN. The guest's energies there count from that host. If it takes that form only once the guest has gone, they're too high by as much. In r²SCAN, on the faces, the cell without the guest is magnetic, which may be an artefact. So its faces are metastable, and the value of a guest that disturbs them is unsure by up to about 0.7 eV. The bare Si3N4 is rough and soft. "}, {"member": "C", "note": "In r²SCAN, on the faces, the cell without the guest is magnetic, which may be an artefact. So its faces are metastable, and the value of a guest that disturbs them is unsure by up to about 0.7 eV. The bare Si3N4 is rough and soft. "}, {"member": "N", "note": "In r²SCAN, on the faces, the cell without the guest is magnetic, which may be an artefact. So its faces are metastable, and the value of a guest that disturbs them is unsure by up to about 0.7 eV. The bare Si3N4 is rough and soft. ", "PBEsol": 0.67, "RPBE": 0.52}, {"member": "O", "note": "In r²SCAN, on the faces, the cell without the guest is magnetic, which may be an artefact. So its faces are metastable, and the value of a guest that disturbs them is unsure by up to about 0.7 eV. The bare Si3N4 is rough and soft. ", "r²SCAN": 0.75, "PBEsol": 0.16, "RPBE": 0.37}, {"member": "F", "note": "In r²SCAN, on the faces, the cell without the guest is magnetic, which may be an artefact. In r²SCAN, on the faces, the final single point has forces of up to 0.29 eV/Å, so the form may lie somewhat lower. So its faces are metastable, and the value of a guest that disturbs them is unsure by up to about 0.7 eV. The bare Si3N4 is rough and soft. ", "r²SCAN": -2.27, "PBEsol": -2.59, "RPBE": -2.39}, {"member": "Mg", "note": "In PBEsol and RPBE, at the interface, there's no value. Another form or spin state lies over 0.05 eV below r²SCAN's lowest there, in those methods. In r²SCAN, on the faces, the cell without the guest is magnetic, which may be an artefact. So its faces are metastable, and the value of a guest that disturbs them is unsure by up to about 0.7 eV. The bare Si3N4 is rough and soft. ", "r²SCAN": -0.04}, {"member": "Al", "note": "Relaxed again without the guest, the host of the form on the Si3N4 ends in another form, 0.67 eV below the clean parted cell in r²SCAN. The guest's energies there count from that host. If it takes that form only once the guest has gone, they're too high by as much. In r²SCAN, on the faces, the cell without the guest is magnetic, which may be an artefact. So its faces are metastable, and the value of a guest that disturbs them is unsure by up to about 0.7 eV. The bare Si3N4 is rough and soft. "}, {"member": "Si", "note": "In r²SCAN, on the faces, the cell without the guest is magnetic, which may be an artefact. So its faces are metastable, and the value of a guest that disturbs them is unsure by up to about 0.7 eV. The bare Si3N4 is rough and soft. ", "r²SCAN": 2.18, "PBEsol": 2.03, "RPBE": 1.96}, {"member": "P", "note": "In r²SCAN, on the faces, the cell without the guest is magnetic, which may be an artefact. In r²SCAN, on the faces, the final single point has forces of up to 0.36 eV/Å, so the form may lie somewhat lower. So its faces are metastable, and the value of a guest that disturbs them is unsure by up to about 0.7 eV. The bare Si3N4 is rough and soft. ", "r²SCAN": 2.01, "PBEsol": 2.06, "RPBE": 1.83}, {"member": "S", "note": "In r²SCAN, on the faces, the cell without the guest is magnetic, which may be an artefact. So its faces are metastable, and the value of a guest that disturbs them is unsure by up to about 0.7 eV. The bare Si3N4 is rough and soft. ", "r²SCAN": 0.74, "PBEsol": 0.74, "RPBE": 0.58}, {"member": "Cl", "note": "In r²SCAN, on the faces, the cell without the guest is magnetic, which may be an artefact. In r²SCAN, on the faces, the final single point has forces of up to 0.29 eV/Å, so the form may lie somewhat lower. So its faces are metastable, and the value of a guest that disturbs them is unsure by up to about 0.7 eV. The bare Si3N4 is rough and soft. ", "r²SCAN": -2.46, "PBEsol": -2.36, "RPBE": -2.67}, {"member": "Ti", "note": "In r²SCAN, on the faces, the cell without the guest is magnetic, which may be an artefact. So its faces are metastable, and the value of a guest that disturbs them is unsure by up to about 0.7 eV. The bare Si3N4 is rough and soft. ", "r²SCAN": 1.6, "PBEsol": 1.19, "RPBE": 1.53}, {"member": "Cr", "RPBE": 0.99}, {"member": "Mn", "r²SCAN": 0.28}, {"member": "Co", "note": "In PBEsol, at the interface, there's no value. Another form or spin state lies over 0.05 eV below r²SCAN's lowest there, in that method. In r²SCAN, on the faces, the cell without the guest is magnetic, which may be an artefact. So its faces are metastable, and the value of a guest that disturbs them is unsure by up to about 0.7 eV. The bare Si3N4 is rough and soft. ", "r²SCAN": 0.54, "RPBE": 0.9}, {"member": "Ni", "note": "In r²SCAN, on the faces, the cell without the guest is magnetic, which may be an artefact. So its faces are metastable, and the value of a guest that disturbs them is unsure by up to about 0.7 eV. The bare Si3N4 is rough and soft. ", "r²SCAN": 0.52, "PBEsol": 0.89, "RPBE": 0.81}, {"member": "Cu", "note": "In r²SCAN, on the faces, the cell without the guest is magnetic, which may be an artefact. So its faces are metastable, and the value of a guest that disturbs them is unsure by up to about 0.7 eV. The bare Si3N4 is rough and soft. ", "r²SCAN": 0.71, "PBEsol": 0.72, "RPBE": 0.83}, {"member": "Zn", "note": "In PBEsol, at the interface, there's no value. Another form or spin state lies over 0.05 eV below r²SCAN's lowest there, in that method. In r²SCAN, on the faces, the cell without the guest is magnetic, which may be an artefact. So its faces are metastable, and the value of a guest that disturbs them is unsure by up to about 0.7 eV. The bare Si3N4 is rough and soft. "}, {"member": "Ge", "note": "In r²SCAN, on the faces, the cell without the guest is magnetic, which may be an artefact. So its faces are metastable, and the value of a guest that disturbs them is unsure by up to about 0.7 eV. The bare Si3N4 is rough and soft. ", "r²SCAN": 1.71, "PBEsol": 1.68, "RPBE": 1.53}, {"member": "Zr", "note": "In r²SCAN, on the faces, the cell without the guest is magnetic, which may be an artefact. So its faces are metastable, and the value of a guest that disturbs them is unsure by up to about 0.7 eV. The bare Si3N4 is rough and soft. ", "r²SCAN": 1.22, "PBEsol": 1.03, "RPBE": 1.11}, {"member": "Nb", "note": "In r²SCAN, on the faces, the cell without the guest is magnetic, which may be an artefact. So its faces are metastable, and the value of a guest that disturbs them is unsure by up to about 0.7 eV. The bare Si3N4 is rough and soft. ", "r²SCAN": 1.96, "PBEsol": 1.81, "RPBE": 2.09}, {"member": "Mo", "note": "In r²SCAN, on the faces, the cell without the guest is magnetic, which may be an artefact. So its faces are metastable, and the value of a guest that disturbs them is unsure by up to about 0.7 eV. The bare Si3N4 is rough and soft. ", "r²SCAN": 2.21, "PBEsol": 2.46, "RPBE": 2.46}, {"member": "Ru", "note": "In r²SCAN, on the faces, the cell without the guest is magnetic, which may be an artefact. So its faces are metastable, and the value of a guest that disturbs them is unsure by up to about 0.7 eV. The bare Si3N4 is rough and soft. ", "r²SCAN": 1.44, "PBEsol": 1.87, "RPBE": 1.75}, {"member": "Pd", "note": "In r²SCAN, on the faces, the cell without the guest is magnetic, which may be an artefact. So its faces are metastable, and the value of a guest that disturbs them is unsure by up to about 0.7 eV. The bare Si3N4 is rough and soft. ", "r²SCAN": 0.44, "PBEsol": 0.35, "RPBE": 0.48}, {"member": "Ag", "note": "In r²SCAN, on the faces, the cell without the guest is magnetic, which may be an artefact. So its faces are metastable, and the value of a guest that disturbs them is unsure by up to about 0.7 eV. The bare Si3N4 is rough and soft. ", "r²SCAN": 0.5, "PBEsol": 0.51, "RPBE": 0.52}, {"member": "In", "note": "In r²SCAN, on the faces, the cell without the guest is magnetic, which may be an artefact. In r²SCAN, on the faces, the final single point has forces of up to 0.27 eV/Å, so the form may lie somewhat lower. So its faces are metastable, and the value of a guest that disturbs them is unsure by up to about 0.7 eV. The bare Si3N4 is rough and soft. ", "r²SCAN": 0.83, "PBEsol": 0.85, "RPBE": 0.63}, {"member": "Sn", "note": "In r²SCAN, on the faces, the cell without the guest is magnetic, which may be an artefact. So its faces are metastable, and the value of a guest that disturbs them is unsure by up to about 0.7 eV. The bare Si3N4 is rough and soft. ", "RPBE": 0.75}, {"member": "Ta", "note": "In r²SCAN, on the faces, the cell without the guest is magnetic, which may be an artefact. So its faces are metastable, and the value of a guest that disturbs them is unsure by up to about 0.7 eV. The bare Si3N4 is rough and soft. ", "r²SCAN": 2.38, "PBEsol": 2.18, "RPBE": 2.45}, {"member": "W", "note": "In PBEsol, at the interface, there's no value. Another form or spin state lies over 0.05 eV below r²SCAN's lowest there, in that method. In r²SCAN, on the faces, the cell without the guest is magnetic, which may be an artefact. So its faces are metastable, and the value of a guest that disturbs them is unsure by up to about 0.7 eV. The bare Si3N4 is rough and soft. ", "r²SCAN": 3.06, "RPBE": 3.23}]}]}